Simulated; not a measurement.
{"formula": "Cd2SnO4", "space_group": "Pbam", "property": "an insulator's band gap by Slater's half-occupation idea, a semilocal stand-in for GW", "method": {"name": "the DFT-1/2 method, starting from the crystal as relaxed in r²SCAN", "program": "VASP 6.6.1; Quantum ESPRESSO 7.5 for the free atoms' tabulated potentials", "run_in": "PBEsol-1/2", "in_general": "Ferreira, Marques and Teles's method (2008) adds to PBEsol the change in an atom's potential on losing half an electron, cut off to give the widest gap. It is self-consistent, without spin–orbit coupling. Quantum ESPRESSO's atomic code gives that change in the potential, and VASP the levels. Our own scripts trim the change, add it to the PAW data, choose the shells and radii, and find the band edges.", "caveats": ["Its base functional and its rule for d shells were kept here partly because the alternatives overshot measured gaps further, and this crystal may have been among those compared."]}, "structure": {"cell": {"a": 5.586, "b": 9.935, "c": 3.2}, "sites": [["Cd", "4g", 0.06, 0.3233, 0], ["Sn", "2b", 0, 0, 0.5], ["O", "4g", 0.2343, 0.0408, 0], ["O", "4h", 0.1361, 0.8082, 0.5]], "relaxed_in": "r²SCAN", "starting_structure": "a measured one from the Crystallography Open Database"}, "values": {"band_gap_in_PBEsol-1/2_in_eV": 2.92, "excess_of_the_least_direct_gap_over_the_band_gap_in_PBEsol-1/2_in_eV": 0.02}, "notes_on_the_results": {"notes": ["Band gap in PBEsol-1/2, by VASP, on the structure that r²SCAN gave: 2.92 eV, indirect, from the zone-boundary point k = (0, 0, 0.5) to Γ. The least direct gap is 2.93 eV, at Γ. Here k is in the reciprocal axes of the conventional cell.", "In plain PBEsol, the valence top's projection on the atoms' orbitals is 80% O p and 17% Cd d. Cd 4d held at least a quarter of the top at a later stage, once another shell had been corrected. Half an electron was taken from each of O 2p and Cd 4d.", "The radii were scanned on a coarser k-mesh, where plain PBEsol gives a gap of 0.50 eV. Each shell was scanned with the other kept shells corrected. With O 2p's potential cut off at 1.24, 1.46 and 1.70 Å, the gap is 2.69, 2.92 and 2.66 eV, against 0.83 without it, so 1.45 Å was taken, at the peak of a curve through those. With Cd 4d's potential cut off at 0.79, 0.92 and 1.08 Å, the gap is 2.87, 2.92 and 2.86 eV, against 2.29 without it, so 0.91 Å was taken, at the peak of a curve through those.", "With the correction, the projection is 80% O p and 18% Cd d at the valence top, and 42% Cd s, 28% O s and 27% Sn s at the conduction bottom.", "Band gap in r²SCAN itself, by our DFT code in the ground state: 1.13 eV, indirect, from the zone-boundary point k = (0, 0, 0.5) to Γ."]}, "run_times": {"this_calculation": ["VASP, PBEsol-1/2 ground state and band-edge search, with the coarser runs that choose the correction (14 atoms, 60 k-points): 9.5 min on 16 vCPUs (AMD EPYC)."]}}